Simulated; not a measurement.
{"formula": "AlIrF6", "space_group": "R-3", "property": "spin–orbit splittings at the band edges", "method": {"name": "r²SCAN with spin–orbit coupling", "program": "dft", "known_error": "In our tests on 11 semiconductors with no atom heavier than tellurium, r²SCAN's split-off energies were typically 5% under the measured ones (in Carrier and Wei, arXiv:cond-mat/0403409), while its gaps are usually too narrow, and its spin splittings have had only one test against measurement (Sakano et al., arXiv:1205.3005)."}, "notes": ["The bands, and so the gap, were made self-consistent with spin–orbit coupling, with no atom moved.", "The crystal has an inversion, which with time reversal keeps every level twofold, so no band's spins are split.", "Coordinates of k are in the reciprocal axes of the conventional cell.", "The remaining notes are on the crystal's structure and ground state.", "In our tests on compounds of Rh, Ir, Pd, Pt or Au with oxygen or a halogen, the gap in r²SCAN was typically 30 to 50% narrower than HSE06's, which may itself be too wide.", "With spin–orbit coupling a gap in r²SCAN is usually too narrow, so it needn't be nearer the real one than the gap without."], "values": {"r²SCAN_gap_without_the_coupling_eV": 2.88, "r²SCAN_gap_with_the_coupling_eV": 2.55, "valence_top_at": "zone-boundary point k = (0, 0, 1.5)", "conduction_bottom_at": "zone-boundary point k = (0, 0.5, 1)", "valence_split_off_energy_eV": 0.76, "valence_spin_splitting_meV": 0, "valence_spin_splitting_coefficient_α_eV_Å": 0, "conduction_spin_splitting_meV": 0, "conduction_spin_splitting_coefficient_α_eV_Å": 0}, "structure": {"cell": {"a": 4.876, "c": 13.167}, "sites": [["Al", "3a", 0, 0, 0], ["Ir", "3b", 0, 0, 0.5], ["F", "18f", 0.0216, 0.3722, 0.7454]], "relaxed_in": "r²SCAN", "starting_structure": "a calculated one from the Alexandria database"}, "ground_state": {"method": "r²SCAN", "program": "dft", "energy_above_hull_meV_per_atom": 38, "magnetic_order": "none"}, "notes_on_the_results": {"notes": ["Without the coupling, the valence edge at the zone-boundary point k = (0, 0.5, 1) has three levels within 248 meV. With it, the second pair of levels there lies 694 meV lower than the first, and the third 878 meV lower. That fits one threefold level which the crystal field has split, with a split-off energy of 764 meV, though the levels' orbitals weren't examined. The coupling has the reverse of its sign in p orbitals, so papers often give this energy a minus sign.", "Without the coupling, the conduction edge isn't a threefold level that lies clear of the other bands, so it gets no split-off energy."]}, "run_times": {"this_property": ["r²SCAN+SOC single point with band energies (8 atoms, 100 k-points, with a search for the band edges over many further k-points): 6 s on 16 vCPUs (AMD EPYC)."]}}